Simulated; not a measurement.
{"film": "amorphous InGaZnO₄ (cooled at 3 K/ps)", "defect": "one or two trapped holes", "series": "Trapped holes in amorphous InGaZnO₄ (cooled at 3 K/ps), from site to site", "method": "Plane-wave PAW DFT in our DFT code, at the one k-point (¼, ¼, ¼) and at the film's own fixed lattice. r²SCAN found the structures, with the middle of a smooth cutoff at 330 eV in the searches and then at 540 eV. HSE06, DD-PBE0 and HISS are single points at those structures, at 510 eV. DD-PBE0 has 1/ε∞ = 0.275 of exact exchange, by the film's calculated ε∞, and HISS is a double range-separated hybrid. An even number of electrons was relaxed without spin, and then tested for a lower magnetic state in r²SCAN, but not in the hybrids. \"HSE06, relaxed\" is no single point, but has each structure converged again in HSE06. At each charge DFT relaxed starting structures about the site. Where a first round of those gave a form of the wanted sort, with an even number of electrons, a learned potential proposed more. The lowest form of that sort was taken, which needn't be the lowest in the cell. Where hops were searched, it then settled, step by step, into any lower minimum that it reaches with its charge kept, either over less than 0.2 eV or, if that minimum is no hop away, by a way no higher than its lowest hop. The film wasn't annealed about it. No atom comes or goes, and charge 0 is the perfect film. At +2 two O are bonded, as a peroxide. The first starts lay within about 3.5 Å of the chosen O, and were followed wherever they relaxed to. At +1 one hole is trapped, within 4.2 Å of the chosen O, and may lie on other atoms. A single hole counts as trapped if two atoms have at least 0.45 of its spin in r²SCAN, by Hirshfeld's moments. r²SCAN tends to spread a hole, and to distort the film too little about it. It may find none where a hybrid would, and the hybrids' single points may bind one too weakly. That, or a missed form, would make the correlation energy U too low. So a hole was also relaxed in HSE06 directly, with the metals pushed back from one O near the defect, and the spin set there. It began from r²SCAN's lowest minimum, or from the form with no hole, and r²SCAN's starts may include its result. In \"HSE06, relaxed\", levels and comparisons between sites take the lower of the two forms, unless that hole went over 4.2 Å away. Where it's over 0.1 eV the lower, those comparisons leave out the other methods' values that involve this charge, as a film's means always do. They leave out those values in every method where HSE06's hole didn't stay at the defect, and r²SCAN's lies over 0.2 eV above one that spread or went elsewhere. A formation energy has the Fermi level at the same method's conduction edge and has Kumagai and Oba's correction for a charge's images. A level (q/q′) is the Fermi level at which those charges' lowest forms tie. Unless they say otherwise, levels are counted from the same method's conduction edge in the perfect cell, with its atoms at rest, so a positive one is in the band. The valence edge is that cell's highest filled level, and a level under it means that the holes would rather be in the band. Two charges' forms may lie at different places, and what is calculated from both then includes the energy of that move. The edges are from a 2×2×2 mesh through Γ. Electrons that spread over more than a quarter of the atoms are the band's, and give no value. Atoms' charges and spins, lengths and harmonic wavenumbers are r²SCAN's, the last with all but the defect's own atoms held. A free energy adds the ideal gases, those atoms' modes and an O₂'s spin states, less the chosen O's three modes for each O of the film that those atoms include or replace, and no other change in the film's vibrations or edges. To see whether the glass itself had relaxed, each of r²SCAN's forms was undone and relaxed, which can miss a gain. A form one hop away wasn't, and may include one. It's the end of a hop that was recorded, and others may end lower. In, Ga and Zn count as bonded to O, F or N within 2.65, 2.35 and 2.5 Å, and to Cl within 0.35 more. Two anions are bonded within 2.1 Å, or 2.3 with Cl. A metal's count of O leaves out an added O₂. Its bond to O is broken or made if it passes that length by 0.15 Å on both sides. Coordinates are in Å from the middle of the defect's anions, or from the O that has most of a lone hole, as are a form's distances to the chosen site and to other forms. The film's change leaves out any atom that is added or taken out, with its bonds.", "film's_making": "The film is modelled by 8 cubic, periodic and stoichiometric cells of 168 atoms, with no surface and no hydrogen of their own. A learned potential cooled each from a melt, at 3 K/ps from 1,900 to 700 K, at no pressure. r²SCAN relaxed the cells to zero pressure, though a cube keeps a shear stress of about 1 GPa, and aged them: it put a vacancy (neutral, and +2) or a proton at each O, or a hydride beside each metal atom, relaxed, undid that and relaxed again, and kept any form that was over 0.04 eV lower with no O–O or metal–metal bond. A wider search can still find lower ones. A sputtered or ALD film isn't made so, and its structure may differ.", "known_errors": "At 30 sites of ten such defects in three compositions, r²SCAN's search was repeated with up to twice the starts and other random shakes. Of their 55 forms, 51 kept their energy within 0.05 eV. The other four differed by 0.3 to 0.5 eV (20 to 35% of r²SCAN's mean gap), two each way, so a search can miss a lower form. In cells four times as large, relaxed again in r²SCAN at the lower cutoff and with no new search, 55 formation energies moved by 0.13 eV, and 39 levels by 0.12 (root mean squares; both about 9% of that gap). Those of charged added O, of two holes and of two trapped electrons moved by up to 0.5. One lone hole spread further there. At the same structures, 16 r²SCAN levels differed in VASP by 0.04 eV, and 47 formation energies by 0.08 (root mean squares; 3 and 6% of that gap). From each method's conduction edge, 27 two-electron levels of added O, and of N, F or Cl in an O's place, lay on average 0.60 eV higher in r²SCAN than in the RPA with G₀W₀'s edge, and 0.42 higher in HSE06 (20 and 14% of G₀W₀'s gap). DD-PBE0's and HISS's differed from the RPA's by 2 and 4% of it (root mean squares).", "lab_check": "No energy or level of this defect in an amorphous film was compared with a measurement, so those and their trends with composition are unchecked. We found no sound measured energy of a peroxide of In, Ga or Zn. In crystals, the enthalpies of making Li₂O₂, SrO₂ and BaO₂ from their metals' oxides and O₂ were compared with measured ones, at 298 K and with r²SCAN's harmonic modes. HSE06's were too high by 0.29 eV for each added O (a root mean square; 49% of their size), which misses our bar of 0.2 eV, DD-PBE0's by 49%, HISS's by 41% and r²SCAN's by 27%. HSE06's changes between metals were off by 17% of the measured changes, within our bar of 50%. In crystalline β-Ga₂O₃ a spin resonance is put down to a hole that traps itself on one O, though that is disputed. r²SCAN's search found none there, which is a miss. HSE06's direct relaxation was added after that, and so doesn't count, but traps one, with its level 0.14 eV (3% of the gap) over the valence edge. HSE06's gap of amorphous InGaZnO₄ is 21% under measured ones, and DD-PBE0's and HISS's are 8 to 9% over.", "cell": {"atoms": "In24 Ga24 Zn24 O96", "side_Å": 12.9, "film's_density_g/cm³": 5.88}, "site": "cell 7, site 84, an O that was chosen for having the largest share of its cell's highest filled level in r²SCAN", "that_O_in_the_perfect_film": {"its_metals_(and_how_many_O_each_has)": "Ga at 1.80 Å (5 O), Zn at 1.91 Å (4 O), Zn at 1.98 Å (4 O)", "Bader_charge_e": -1.29, "electron's_potential_energy_over_the_mean_at_O_eV": 0.72, "atoms_within_3.5_Å_of_it_xyz": "O 0.00 0.00 0.00; Ga 1.08 1.13 0.90; Zn 0.99 -1.21 -1.10; Zn -1.77 -0.01 0.88; O 1.36 0.02 2.54; O -2.18 -1.88 0.49; O 1.00 2.69 -0.62; O 2.81 1.09 0.21; O 0.37 0.60 -2.95; O -0.46 -1.97 -2.31; O -2.46 1.82 0.78; O 1.60 -2.72 0.27; O 0.46 2.57 1.92; O -1.57 0.04 2.92; Ga 0.58 2.27 -2.37; Zn -1.49 -2.96 -0.96; In -1.45 -0.24 -3.16"}, "cell's_gap_eV": {"r²SCAN": 1.55, "HSE06": 2.64, "DD-PBE0": 3.58, "HISS": 3.56, "HSE06, relaxed": 2.7}, "calculated_static_permittivity_in_the_correction": 12.8, "charges": [{"charge": "+2", "starting_structures": "51, of which 6 shared their charge with a band, or had no bond to hold it", "it_is": "a peroxide ion", "bonds": ["O–O at 1.480 Å"], "its_anions": [{"atom": "O", "its_metals_(and_how_many_O_each_has)": "Ga at 1.99 Å (5 O), Zn at 2.00 Å (4 O)", "Bader_charge_e": -0.67}, {"atom": "O", "its_metals_(and_how_many_O_each_has)": "Ga at 1.87 Å (4 O), In at 2.18 Å (5 O)", "Bader_charge_e": -0.72}], "from_the_chosen_site_Å": 1.24, "film's_change": {"furthest_move": "O by 1.48 Å", "move_over_0.5_Å": "2 O", "bonds_broken": "1 Zn–O", "bonds_made": "1 Zn–O"}, "atoms_within_3.5_Å_xyz": "O 0.25 -0.33 0.61; O -0.25 0.33 -0.61; Ga 0.71 1.87 -1.08; Zn 1.27 -1.96 0.04; Ga 1.24 0.73 1.96; In -1.48 -0.89 -1.93; O 1.22 2.28 0.62; O -0.23 -2.42 -1.21; Zn -2.04 -0.48 2.14; O -2.24 1.38 1.81; O 2.99 0.59 1.35; O 2.51 1.63 -1.50; O -1.95 -2.32 1.58; O -3.28 -0.61 -0.99", "its_own_atoms'_wavenumbers_cm⁻¹": [854, 644, 486, 315, 264, 188], "formation_energy_eV": {"r²SCAN": 3.39, "HSE06": 3.75, "DD-PBE0": 4.57, "HISS": 4.65, "HSE06, relaxed": 3.81}, "of_which_the_images'_correction_in_r²SCAN_eV": 0.48}, {"charge": "+1", "starting_structures": "11, of which 3 spread the hole over many atoms", "atoms_with_at_least_0.1_of_the_hole's_spin": [{"atom": "O", "its_metals_(and_how_many_O_each_has)": "Ga at 1.88 Å (5 O), Zn at 2.00 Å (5 O), Zn at 2.15 Å (5 O)", "Bader_charge_e": -0.92, "spin": 0.6}, {"atom": "O", "its_metals_(and_how_many_O_each_has)": "Ga at 1.79 Å (4 O), In at 2.05 Å (5 O), Zn at 2.34 Å (5 O)", "Bader_charge_e": -1.15, "spin": 0.23, "from_the_first_Å": 2.49}], "from_the_chosen_site_Å": 0.07, "film's_change": {"furthest_move": "O by 0.51 Å", "move_over_0.5_Å": "1 O", "bonds_made": "1 Zn–O"}, "atoms_within_3.5_Å_xyz": "O 0.00 0.00 0.00; Ga 1.13 1.18 0.92; Zn 1.05 -1.27 -1.12; Zn -1.92 -0.02 0.97; O 0.29 0.51 -2.42; O 1.31 -0.03 2.45; O -2.10 -1.89 0.52; O 1.04 2.67 -0.52; O 2.85 1.05 0.23; O -0.42 -2.03 -2.28; O -2.38 1.83 0.77; O 1.64 -2.69 0.27; Ga 0.62 2.27 -2.27; O 0.50 2.55 1.98; O -1.55 0.05 2.96; In -1.46 -0.33 -3.09; Zn -1.44 -3.02 -0.92", "formation_energy_eV": {"r²SCAN": 1.62, "HSE06": 2.03, "DD-PBE0": 2.45, "HISS": 2.52, "HSE06, relaxed": 2.04}, "of_which_the_images'_correction_in_r²SCAN_eV": 0.12, "the_hole_as_it_relaxed_in_HSE06_directly,_with_that_method's_lengths_and_spins": {"atoms_with_at_least_0.1_of_the_hole's_spin": [{"atom": "O", "its_metals_(and_how_many_O_each_has)": "Ga at 1.89 Å (5 O), Zn at 2.03 Å (5 O), Zn at 2.23 Å (5 O)", "spin": 0.78}, {"atom": "O", "its_metals_(and_how_many_O_each_has)": "Ga at 1.78 Å (4 O), In at 2.04 Å (5 O), Zn at 2.24 Å (5 O)", "spin": 0.13, "from_the_first_Å": 2.52}], "from_the_chosen_site_Å": 0.05, "from_the_other_charges'_forms_Å": {"+2": 1.3}, "film's_change": {"furthest_move": "O by 0.58 Å", "move_over_0.5_Å": "1 O", "bonds_made": "1 Zn–O"}, "formation_energy_eV": {"HSE06, relaxed": 2.04}}}], "between_the_charges'_forms_in_r²SCAN_Å": {"+2 and +1": 1.2}, "levels_from_the_conduction_edge_eV": {"(+2/0)": {"r²SCAN": -1.69, "HSE06": -1.87, "DD-PBE0": -2.28, "HISS": -2.33, "HSE06, relaxed": -1.9}, "(+2/+1)": {"r²SCAN": -1.77, "HSE06": -1.72, "DD-PBE0": -2.12, "HISS": -2.13, "HSE06, relaxed": -1.76}, "(+1/0)": {"r²SCAN": -1.62, "HSE06": -2.03, "DD-PBE0": -2.45, "HISS": -2.52, "HSE06, relaxed": -2.04}}, "those_levels_over_the_valence_edge_eV": {"(+2/0)": {"r²SCAN": -0.14, "HSE06": 0.77, "DD-PBE0": 1.3, "HISS": 1.23, "HSE06, relaxed": 0.79}, "(+2/+1)": {"r²SCAN": -0.22, "HSE06": 0.92, "DD-PBE0": 1.46, "HISS": 1.43, "HSE06, relaxed": 0.93}, "(+1/0)": {"r²SCAN": -0.07, "HSE06": 0.61, "DD-PBE0": 1.13, "HISS": 1.04, "HSE06, relaxed": 0.65}}, "correlation_energy_U,_the_second_electron's_level_less_the_first's_eV": {"r²SCAN": 0.16, "HSE06": -0.31, "DD-PBE0": -0.32, "HISS": -0.39, "HSE06, relaxed": -0.28}, "notes": ["In r²SCAN the level (+2/0) is under the valence edge, so that charge's holes would rather be in the band.", "In r²SCAN the level (+2/+1) is under the valence edge, so that charge's holes would rather be in the band.", "In r²SCAN the level (+1/0) is under the valence edge, so that charge's holes would rather be in the band."], "note_on_the_runs": "A run of rough relaxations has up to four, with the time of all and the steps of the longest.", "run_times": ["rough r²SCAN relaxations of a search, in our DFT code, 26 runs (168 atoms): 124 to 1,055 s each on 4 vCPUs (AMD EPYC, Intel Xeon).", "relaxations with a learned potential, and not DFT (168 atoms): 10 s on one shared H100.", "r²SCAN relaxation and single point, in our DFT code, 3 runs (168 atoms): 175 to 1,516 s each on 8 vCPUs (AMD EPYC, Intel Xeon).", "single points in HSE06, DD-PBE0, HISS, with the search for lower states, in our DFT code, 2 runs (168 atoms): 40 to 105 s each on one H100.", "HSE06 relaxation and single point, in our DFT code, 3 runs (168 atoms): 24 to 63 s each on one H100.", "r²SCAN force constants by finite differences, in our DFT code, 2 runs (168 atoms): 406 to 704 s each on 8 vCPUs (Intel Xeon).", "rough r²SCAN relaxations of a search, in our DFT code (168 atoms): 84 s on 8 vCPUs (AMD EPYC).", "single points in HSE06, DD-PBE0, HISS, with the search for lower states, in our DFT code (168 atoms): 48 s on one H200.", "HSE06 relaxation and single point, in our DFT code (168 atoms): 33 s on one H200.", "single points in r²SCAN, HSE06, DD-PBE0, HISS, with the search for lower states, in our DFT code (168 atoms): 124 s on one H200.", "single points in HSE06, with the search for lower states, in our DFT code (168 atoms): 36 s on one H200."]}